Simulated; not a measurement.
{"formula": "CuAlSe2", "space_group": "I-42d", "property": "point defect", "of": {"defect": "Mg on Cu's site"}, "method": {"name": "r²SCAN supercell at one k-point, searched from several starting structures in PBEsol, corrected for its size, and set against HSE06's band edges", "program": "VASP 6.6.1, with our DFT code for the band edges and the permittivity, and pydefect 0.10.1 for the correction", "known_error": "Twenty donors' levels were 0.15 eV from measured ones on average, but the seven deeper than 0.1 eV were 0.4 off and the worst 1.4; formation energies were 0.5 eV off for Schottky and Frenkel pairs, nearly all in halides, and a like calculation of neutral oxygen vacancies was 0.8 eV off."}, "notes": ["Charges from +1 to −1 were calculated, in a supercell of 48 atoms whose images lie 10.4 Å apart. There, at one k-point, VASP relaxed eight defect structures with PBEsol, and then, with r²SCAN, the best at each charge that the defect held. A relaxation stops, often at its first step in the second functional, once it is predicted to gain under 4 meV more in the first or 8 meV in the second, and that gain is counted. One that runs out of steps may have up to 50 meV left. The size correction (after Kumagai and Oba) uses a static permittivity of 8.8 to 9.0 by axis.", "A DX centre isn't ruled out, since the search has missed that deep state of charge −1 in other such donors. Only the nearest neighbours are listed, so longer bonds may be left out.", "The remaining notes are on the crystal's structure and ground state.", "r²SCAN puts Cu's and Ag's filled d levels too high, so such a compound's gap is typically 0.6 to 1.1 eV too narrow, and can close."], "caution": "Some of these results are doubtful; see the notes after them.", "structure": {"cell": {"a": 5.595, "c": 11.046}, "sites": [["Cu", "4a", 0, 0, 0], ["Al", "4b", 0, 0, 0.5], ["Se", "8d", 0.2526, 0.25, 0.125]], "relaxed_in": "r²SCAN", "starting_structure": "a measured one from the Crystallography Open Database"}, "values": {"host_band_gap_eV": 2.28, "stable_charges": [1, 0], "further_charges_may_be_stable": true, "transition_levels": [{"charges": "+1/0", "above_valence_band_eV": 2.25, "below_conduction_band_eV": 0.03, "kind": "shallow donor"}], "formation_energy_with_fermi_level_at_valence_band_top_eV": {"+1": -0.39, "0": 1.86, "-1": 4.38}, "formation_energy_with_fermi_level_in_mid_gap_eV": 0.75, "growth_for_these_energies": {"favours_the_defect": "most", "chemical_potentials_from_elements_at_0_K_eV": {"Mg": -2.15, "Cu": 0.0}, "in_equilibrium_with": ["elemental Cu", "solid MgAl₂Se₄ (structure by analogy)"]}}, "ground_state": {"method": "r²SCAN", "program": "our DFT code", "energy_above_hull_meV_per_atom": 0, "magnetic_order": "none"}, "notes_on_the_results": {"notes": ["Aligned by the mean electrostatic potential, HSE06's valence-band top lies 0.70 eV below r²SCAN's, and its conduction-band bottom 0.07 eV above r²SCAN's, whose gap is 1.51 eV with the supercell's settings. Unless it is said below, a deep level stays put while those edges move, so its depth changes by that edge's shift.", "The level (+1/0) is shallow: no deeper state of its electron was found by a search that began in PBEsol, and a hydrogen-like model with a calculated band mass of 0.16 free-electron masses binds it by roughly 0.029 eV. No negative state was found to be stable in the gap (though the crossing (+1/−1) lies only 0.11 eV inside the conduction band).", "At a charge of +1, it has 4 Se at 2.53 Å, where Cu had 4 Se at 2.42 Å.", "At a charge of −1 it or the atoms near it can rearrange, but the best such structure that was found misses being stable by 0.25 eV where it comes nearest: it has 4 Se at 2.52 to 2.80 Å and 2 Al at 3.00 Å, where Cu had 4 Se at 2.42 Å, and lies 0.5 Å off the site, and 2 Al atoms have moved 0.7 Å towards the defect's site.", "At a charge of −1 at least one starting structure didn't settle, or rearranged the whole cell, and is left out.", "With the Fermi level less than 0.39 eV above the valence-band top its energy is below zero, so it would form until it had pushed the Fermi level back."]}, "run_times": {"this_property": ["Our DFT code, r²SCAN single point (8 atoms, 75 k-points): 9 s on 4 vCPUs (Intel Xeon).", "Our DFT code, HSE06 single point with band energies (8 atoms, 75 k-points, bands at 1 k-point): 74 s on 16 vCPUs (Intel Xeon).", "Our DFT code, r²SCAN single point with band energies (8 atoms, 147 k-points, bands at 4 k-points): 14 s on 4 vCPUs (Intel Xeon).", "Our DFT code, r²SCAN DFPT Γ-point phonons, permittivity and Born charges with their ground state (8 atoms, 5×5×5 k-mesh, 6×6×6 k-mesh for the field's response in a reduced basis): 4.8 min on 16 vCPUs (Intel Xeon).", "pydefect, finite-size charge corrections, 7 runs: 2 to 3 s each on 4 vCPUs (AMD EPYC), summing to 16 s.", "Its runs, timed or not, include those on the perfect crystal, and any on an element, but not those behind its hull of competing phases."]}}